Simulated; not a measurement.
{"formula": "TiPN3", "space_group": "Amm2", "property": "refractive index and optical absorption", "method": {"name": "r²SCAN by independent particles, moved to HSE06's gap, without excitons, local fields, phonons or spin–orbit coupling", "program": "dft", "known_error": "In our tests on 54 crystals with direct gaps over 1.2 eV, it missed the refractive index measured below the gap by 3% on average, while Abbe numbers were about a quarter too high, and absorption near the edge was often only half the measured."}, "notes": ["The onsets share the error of HSE06's gap. In our tests on 150 semiconductors to which it gave 1 to 4 eV, HSE06 missed the measured gap by 0.3 eV on average, and was up to about 1 eV too narrow in ionic ones."], "caution": "Some of these results are doubtful; see the notes after them.", "structure": {"cell": {"a": 2.825, "b": 5.312, "c": 8.491}, "sites": [["Ti", "2a", 0, 0, 0], ["P", "2b", 0.5, 0, 0.3471], ["N", "2a", 0, 0, 0.2353], ["N", "4e", 0.5, 0.2452, 0.9485]], "relaxed_in": "r²SCAN", "starting_structure": "a calculated one from the Alexandria database"}, "values": {"refractive_index_at_long_wavelengths": 2.46, "electronic_permittivity": 6.03, "refractive_index_at_589_nm": 2.69, "refractive_index_at_589_nm_by_polarisation": {"along a": 2.9, "along b": 2.81, "along c": 2.35}, "birefringence_at_long_wavelengths": 0.364, "birefringence_at_589_nm": 0.549, "abbe_number": null, "onset_of_direct_absorption_at_1_per_μm_eV": 2.34, "onset_above_band_gap_eV": 0.61, "onset_of_direct_absorption_at_10_per_μm_eV": 2.87, "direct_absorption_at_589_nm_per_μm": 0.68, "efficiency_of_an_ideal_solar_cell_0.5_μm_thick_by_direct_absorption_percent": 16.6}, "ground_state": {"method": "r²SCAN", "program": "dft", "energy_above_hull_meV_per_atom": 124, "magnetic_order": "none"}, "notes_on_the_results": {"notes": ["Every transition is moved up by 0.85 eV, which makes the least direct gap 1.74 eV, as in HSE06. That is also its band gap, to within 0.02 eV.", "The transition across r²SCAN's least direct gap, at Γ, is weak: its Kane energy 2|p|²/m is 0.07 eV, as a mean over polarisations (0.00 along a, 0.21 along b and 0.00 along c). The first transition at that point whose mean Kane energy is 1 eV or more lies 2.25 eV higher.", "Direct absorption that is under 1 per μm, but can still matter in a thick piece, begins at the least direct gap of 1.74 eV.", "Some polarisation reaches 1 per μm at 1.83 eV, and at 2.60 eV all of them do, a spread of 0.77 eV. By axis, it is first reached at 2.43 eV along a, 1.83 eV along b and 2.60 eV along c.", "Up to 9 eV, the mean ε₂, smoothed by 0.1 eV, has peaks of 6.3 at 3.2 eV, 6.9 at 4.2 eV and 5.7 at 6.8 eV.", "Light of 589 nm lies above the direct gap, so the index there is the real part of a complex one, which we haven't tested and which can change fast with the wavelength. The mean index rises by 0.2650 from 656 to 486 nm, for an Abbe number of 6.4, which doesn't count, since the crystal absorbs at or near those wavelengths.", "Sunlight (AM1.5G) offers 21.7 mA/cm² above the band gap of 1.73 eV, of which a film 500 nm thick on a mirror, with no reflection at its front, absorbs 12.7. With only the radiative loss of a perfect absorber with that gap, a film's efficiency would be 16.6%.", "The remaining notes are on the crystal's structure and ground state.", "The crystal lies 124 meV per atom above another structure of this formula, one from our own calculations in space group C2/c.", "At its size, the gap in r²SCAN is typically 20 to 40% too narrow, by our tests, and can be under half the real one."]}, "run_times": {"this_property": ["HSE06 single point with band energies (5 atoms, 250 k-points, bands at 3 k-points): 13 s on 16 vCPUs (AMD EPYC).", "r²SCAN single point with independent-particle optics (5 atoms, 480 k-points, 240-point k-mesh for the optics, 36 bands, k·p interpolation between the k-points): 23 s on 4 vCPUs (AMD EPYC).", "r²SCAN single point with independent-particle optics (5 atoms, 480 k-points, 1 k-point for the optics, 13 empty bands): 11 s on 4 vCPUs (AMD EPYC).", "Together these used 5.7 vCPU-minutes."]}}